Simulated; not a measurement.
{"formula": "YCuOTe", "space_group": "P4/nmm", "property": "surface energy and band edges", "of": {"face": "(1 0 1)", "termination": "Y, with CuO at 0.42 Å beneath it as cut"}, "method": {"name": "r²SCAN on a slab, with HSE06 for the band edges that are marked so", "program": "dft", "known_error": "In our tests on ten faces, ionisation energies were on average 0.4 eV off in HSE06 and 0.8 in r²SCAN, and up to 1.1 and 1.7 too low (MgO), and seven faces' affinities 0.3 and 0.4 eV off on average, and up to 0.9 and 1.2; the surface energy is untested."}, "notes": ["The band edges are the crystal's own, and leave out the face's states in the gap.", "The cut breaks 9.8 Y–Te (3.39 Å), 4.9 Cu–Te (2.65 Å) and 4.9 Y–O (2.26 Å) bonds per nm², besides 4.9 Cu–Cu (2.82 Å) contacts, for the two new faces together.", "The slab is bare and stoichiometric. A learned potential (PET-OMat) chose its cut and starting positions, from which r²SCAN relaxed it, with its middle held. A reconstruction may have been missed.", "The remaining notes are on the crystal's structure and ground state.", "r²SCAN puts Cu's and Ag's filled d levels too high, so such a compound's gap is typically 0.6 to 1.1 eV too narrow, and can close.", "With spin–orbit coupling a gap in r²SCAN is usually too narrow, so it needn't be nearer the real one than the gap without."], "caution": "Some of these results are doubtful; see the notes after them.", "values": {"surface_energy_J_per_m2": 0.68, "ionisation_energy_eV": 3.24, "electron_affinity_eV": 1.6, "ionisation_energy_hse06_eV": 3.59, "electron_affinity_hse06_eV": 1.46, "gap_at_face_eV": 0.91, "filled_surface_states_above_valence_top_eV": 0.38, "empty_surface_states_below_conduction_bottom_eV": 0.35, "tensile_surface_stress_averaged_over_directions_N_per_m": -0.1, "outer_atoms_move_out_from_slab_middle_A": {"Y": -0.32}}, "structure": {"origin_choice": 2, "cell": {"a": 3.982, "c": 9.391}, "sites": [["Y", "2c", 0.25, 0.25, 0.3862], ["Cu", "2a", 0.75, 0.25, 0], ["O", "2b", 0.75, 0.25, 0.5], ["Te", "2c", 0.25, 0.25, 0.8141]], "relaxed_in": "r²SCAN", "starting_structure": "a calculated one from the Open Quantum Materials Database", "slab": {"atoms": 40, "thickness_A": 18.3, "surface_cell": {"a": 3.98, "b": 10.2, "gamma": 90.0}}}, "ground_state": {"method": "r²SCAN", "program": "dft", "energy_above_hull_meV_per_atom": 43, "magnetic_order": "none"}, "notes_on_the_results": {"notes": ["Relaxing forms new Cu–Cu bonds of 2.93 Å in place of severed ones.", "It moves Cu atoms by up to 1.0 Å, so the values are of a face that has rearranged, and may no longer end as it was cut.", "The values leave out spin–orbit coupling, which takes the crystal's gap from 1.64 to 1.45 eV, and can move both band edges.", "Another cut of this face gives 0.7 J/m²."]}, "run_times": {"this_property": ["The learned potential PET-OMat, first guess at the structure, which DFT may not use (8 atoms): 10 s on 4 vCPUs (AMD EPYC).", "The learned potential PET-OMat, screening and relaxations of candidate slabs, 3 runs (at most 128 atoms): from 47 s (1 face) to 7.5 min (12 faces) on 16 vCPUs (AMD EPYC), summing to 9.2 min.", "r²SCAN relaxation in a fixed cell, 8 runs (cell with vacuum): from 12 s (24 atoms, 10 k-points, 6 steps) to 46 s (40 atoms, 18 k-points, 7 steps) on 16 vCPUs (AMD EPYC), summing to 3.6 min.", "r²SCAN single point, 7 runs (cell with vacuum): from 15 s (24 atoms, 24 k-points) to 25 s (32 atoms, 12 k-points) on 16 vCPUs (AMD EPYC), summing to 2.3 min.", "r²SCAN single point, 9 runs: from 8 s (8 atoms, 96 k-points) to 42 s (24 atoms, 12 k-points, cell with vacuum) on 4 vCPUs, summing to 3.5 min.", "r²SCAN single point with band energies, 4 runs (cell with vacuum): from 36 s (40 atoms, 12 k-points, bands at 21 k-points) to 55 s (48 atoms, 12 k-points, bands at 21 k-points) on 16 vCPUs (AMD EPYC), summing to 3.1 min.", "r²SCAN single point with band energies (8 atoms, 64 k-points, bands at 1 k-point): 8 s on 4 vCPUs (Intel Xeon).", "HSE06 single point with band energies (8 atoms, 64 k-points, bands at 3 k-points): 19 s on 16 vCPUs (AMD EPYC).", "HSE06 single point, 4 runs (cell with vacuum): from 37 s (32 atoms, 4 k-points) to 71 s (32 atoms, 9 k-points) on 16 vCPUs (AMD EPYC), summing to 3.4 min.", "Together these used 6.1 vCPU-hours.", "These runs were for 4 cuts of its faces together."]}}